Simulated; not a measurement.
{"formula": "Ti2FeNi", "space_group": "P4/mmm", "property": "Bader charges", "method": {"name": "r²SCAN, with Bader's analysis of the density", "program": "our DFT code", "known_error": "In our tests on over 100 crystals, our DFT code's and VASP's mean charges of an element differed by 0.01 e in the median, and by about 0.3 e at most, in perchlorates, where our DFT code's match a calculation with all the electrons."}, "notes": ["A Bader charge is not an oxidation state: in a salt it's usually smaller, and in an alloy it also counts how the atoms share the space.", "Our own script averages the atoms' charges, and gives any maximum of the density on a bond between two like atoms of a non-metal or metalloid to those atoms.", "Electrons between the atoms, as in an electride, count as an atom's unless the density has a maximum there.", "The remaining notes are on the crystal's structure and ground state.", "r²SCAN puts the magnetic metals Cr, Fe and Co too low in energy beside many of their compounds, so one that has been made can seem unstable, most of all where that element is among its competing phases.", "r²SCAN can give a metal moments that are too large, or that the real one lacks, and can choose the wrong order."], "structure": {"cell": {"a": 4.191, "c": 3.036}, "sites": [["Ti", "2e", 0, 0.5, 0.5], ["Fe", "1a", 0, 0, 0], ["Ni", "1c", 0.5, 0.5, 0]], "relaxed_in": "r²SCAN", "starting_structure": "a calculated one from the Alexandria database"}, "values": {"mean_charges_e": {"Ti": 1.28, "Fe": -1.19, "Ni": -1.37}, "mean_basin_volumes_Å3": {"Ti": 10.0, "Fe": 16.6, "Ni": 16.7}}, "ground_state": {"method": "r²SCAN", "program": "our DFT code", "energy_above_hull_meV_per_atom": 36, "magnetic_order": "ferrimagnetic"}, "run_times": {"this_property": ["Our DFT code, r²SCAN single point with Bader charges (4 atoms, 3,630 k-points, spin-polarised): 2.3 min on 4 vCPUs (Intel Xeon)."]}}